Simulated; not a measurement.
{"formula": "Zr8Rh", "space_group": "I4/mmm", "property": "relaxed structure and formation energy", "method": {"name": "r²SCAN", "program": "dft", "known_error": "On alloys and other crystals with few anions or none in our tests, it missed measured formation enthalpies by 0.05 eV per atom and volumes by 1.5% on average. Its competing phases and elements may have used any of our builds. Put on one zero, their energies agreed within 0.13 meV per atom in nine of ten, but about one magnetic run in fifty ended in another state."}, "notes": ["A learned potential took the relaxation's first steps, and DFT finished it. No distortion of lower symmetry was looked for, except any that an order of spins or orbitals brings, so the crystal may be unstable against one.", "The hull is built from a list of measured and predicted phases of these elements, in the same method. Most of those were relaxed by a learned potential and then loosely by DFT, which in a few left the potential's cell as it was.", "In our tests the cohesive energies of 22 transition metals missed by 0.4 eV per atom on average, and a compound carries its elements' errors in proportion.", "The states at the Fermi level are averaged over about 0.1 eV.", "A label such as Zr1 counts that element's sites, in the structure's order.", "The formation energy is relative to ω-Zr (lower in r²SCAN than its usual form) and fcc Rh.", "Our list of phases has no other structure of this formula, so none was compared."], "values": {"formation_energy_eV_per_atom": -0.096, "energy_above_hull_meV_per_atom": 101, "cohesive_energy_eV_per_atom": 5.76, "band_gap_eV": 0.0, "states_at_fermi_level_per_eV_per_atom": 1.37, "unenhanced_sommerfeld_coefficient_mJ_per_K2_per_mol_of_atoms": 3.23, "density_g_per_cm3": 7.11, "volume_Å3_per_atom": 21.61, "magnetic_order": "none", "dimensions_of_bonding": 3, "is_polar": false, "nearest_neighbours_Å": {"Zr–Rh": 2.9, "Zr–Zr": 3.05}, "neighbours": {"Zr1": "2 Rh at 2.90 Å and 12 Zr at 3.05 to 3.74 Å", "Zr2": "13 Zr at 3.05 to 3.74 Å and 1 Rh at 3.61 Å", "Rh": "8 Zr at 2.90 Å and 2 Rh at 3.31 Å"}, "lowest_mixture_of_other_formulas": [{"formula": "Zr", "share_of_atoms": 0.63}, {"formula": "Zr7Rh3", "space_group": "P6_3mc", "share_of_atoms": 0.37, "formation_energy_eV_per_atom": -0.532, "structure_is_from": "Alexandria"}], "energy_above_that_mixture_meV_per_atom": 101}, "structure": {"cell": {"a": 10.842, "c": 3.31}, "sites": [["Zr", "8h", 0.3444, 0.3444, 0], ["Zr", "8i", 0.333, 0, 0], ["Rh", "2a", 0, 0, 0]], "relaxed_in": "r²SCAN", "before_relaxation": {"source": "a calculated one from the Alexandria database", "space_group": "I4/mmm", "cell": {"a": 10.753, "c": 3.381}, "sites": [["Zr", "8h", 0.3437, 0.3437, 0], ["Zr", "8i", 0.3342, 0, 0], ["Rh", "2a", 0, 0, 0]]}}, "notes_on_the_results": {"notes": ["No lower state came from starting with parallel or opposed spins."]}, "run_times": {"relaxation_and_ground_state": ["The learned potential PET-MAD, first guess at the structure, which DFT may not use (9 atoms): 9 s on 4 vCPUs (Intel Xeon).", "r²SCAN single point, 15 runs: from 9 s (9 atoms, 192 k-points, light settings) to 33 s (18 atoms, 96 k-points, spin-polarised, light settings) on 4 vCPUs, summing to 5.5 min.", "r²SCAN single point, 2 runs (spin-polarised, light settings): 13 s (9 atoms, 192 k-points) and 48 s (18 atoms, 96 k-points) on 16 vCPUs (AMD EPYC).", "r²SCAN relaxation (9 atoms, 192 k-points, 7 steps): 27 s on 4 vCPUs (AMD EPYC).", "r²SCAN relaxation (9 atoms, 648 k-points, 5 steps): 10 s on 16 vCPUs (AMD EPYC).", "r²SCAN single point with band energies (9 atoms, 375 k-points, bands at 130 k-points): 11 s on 16 vCPUs (AMD EPYC).", "Together these used 46 vCPU-minutes."]}}